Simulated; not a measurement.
{"formula": "CsK2InCl4", "space_group": "P2/m", "property": "spin–orbit splittings at the band edges", "method": {"name": "r²SCAN with spin–orbit coupling", "program": "dft", "known_error": "In our tests on 11 semiconductors with no atom heavier than tellurium, r²SCAN's split-off energies were typically 5% under the measured ones (in Carrier and Wei, arXiv:cond-mat/0403409), while its gaps are usually too narrow, and its spin splittings have had only one test against measurement (Sakano et al., arXiv:1205.3005)."}, "notes": ["The bands, and so the gap, were made self-consistent with spin–orbit coupling, with no atom moved.", "The crystal has an inversion, which with time reversal keeps every level twofold, so no band's spins are split.", "Coordinates of k are in the reciprocal axes of the conventional cell.", "The remaining notes are on the crystal's structure and ground state.", "The gap of a halide in r²SCAN+rVV10 is typically 25 to 35% too narrow, by our tests."], "values": {"r²SCAN_gap_without_the_coupling_eV": 3.71, "r²SCAN_gap_with_the_coupling_eV": 3.69, "valence_top_at": "zone-boundary point k = (0.5, 0.5, 0)", "conduction_bottom_at": "zone-boundary point k = (0.5, 0, 0)", "valence_spin_splitting_meV": 0, "valence_spin_splitting_coefficient_α_eV_Å": 0, "conduction_spin_splitting_meV": 0, "conduction_spin_splitting_coefficient_α_eV_Å": 0}, "structure": {"cell": {"a": 7.797, "b": 4.508, "c": 8.005, "beta": 108.93}, "sites": [["Cs", "1a", 0, 0, 0], ["K", "1f", 0, 0.5, 0.5], ["K", "1g", 0.5, 0, 0.5], ["In", "1e", 0.5, 0.5, 0], ["Cl", "2m", 0.2557, 0, 0.7346], ["Cl", "2n", 0.2695, 0.5, 0.2733]], "relaxed_in": "r²SCAN+rVV10", "starting_structure": "a calculated one from the Alexandria database"}, "ground_state": {"method": "r²SCAN+rVV10", "program": "dft", "energy_above_hull_meV_per_atom": 75, "magnetic_order": "none"}, "notes_on_the_results": {"notes": ["Without the coupling, neither edge is a threefold level that lies clear of the other bands, so no split-off energy is given."]}, "run_times": {"this_property": ["r²SCAN single point, 2 runs (8 atoms): 5 s (32 k-points) and 23 s (128 k-points) on 4 vCPUs (Intel Xeon).", "r²SCAN single point with band energies, 2 runs (8 atoms, 32 k-points): 16 s (bands at 32 k-points) and 21 s (bands at 96 k-points) on 4 vCPUs (Intel Xeon).", "r²SCAN+SOC single point with band energies (8 atoms, 32 k-points, with a search for the band edges over many further k-points): 11 s on 16 vCPUs (Intel Xeon).", "Together these used 7.3 vCPU-minutes."]}}